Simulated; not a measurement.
{"material": "amorphous Hf₀.₅Sc₀.₅O₁.₂₇N₀.₃₂ on GaN", "family": "amorphous insulators on GaN and silicon carbide", "design": {"channel": "GaN", "host": "Sc", "guest": "Hf", "share": 0.5, "nitrogen": 0.2}, "what": "one periodic stack of amorphous Hf₀.₅Sc₀.₅O₁.₂₇N₀.₃₂ and GaN(0001), with two interfaces", "formula": "Ga120Hf21Sc21H18N135O60", "method": "Quenched from the melt with the learned potential PET-MAD, and partly relaxed in r²SCAN with the channel's inner planes held. The barriers use this stack's line-up, HSE06 edges for the channel, and dielectric-dependent PBE0 edges for the vibrating glass. The channel is two mirrored halves, whose backs are capped with hydrogen and face each other across a gap.", "check_against_measurements": {"summary": "Barriers for holes were compared with 18 photoemission values from three groups, mostly of simple oxides on GaN. A change of insulator within one group's values was 0.63 eV off, against 1.03 eV for predicting no change, but among the metal oxides alone it was hardly better than predicting no change. Barriers for electrons failed the same check (1.6 eV off, no better than no change), and oxynitrides, the interface's own dipole and the other properties are unchecked.", "properties": {"barrier for holes": {"bar": "missed, with an error in a change of 0.63 eV, where 0.5 was allowed and predicting no change gives 1.03", "least_change_taken_as_resolved": "0.65 eV"}}, "failed": {"barrier for electrons": "an error in a change of 1.63 eV, against a bar of 0.50 and 1.60 for predicting no change"}}, "known_limit": "Against 12 measured cases on GaN and SiC, ten of this method's conduction edges were within about 0.8 eV, as often high as low. MgO's was about 3 eV too low, and that of an oxide of Al and Ti 1.5 eV too high. So a change in the barrier for electrons between insulators was no better than predicting none.", "caveats": ["By our own rule, a cell is partly crystallised if its cations' strongest Bragg peak is over half a perfect crystal's. Glassy ones have 0.15 to 0.4 of it, and some lie between.", "The hybrid's gaps of these glasses can miss those of real films by about 2 eV either way. Silica's is 9.9 eV against a measured 8.9 (Afanas'ev and Stesmans, 2000), and MgO's barriers on GaN are 2.3 eV for holes and 0.1 for electrons, against a measured 1.2 and 2.8 (Supardan and colleagues, 2019)."], "against_photoemission": "This very pair wasn't compared. In the check's HfO₂ on GaN, the barrier for holes is 0.31 eV above the median of 2 series of measurements (whose values span 1.3 eV). Nitrogen moves the valence edge, and this design may miss by another amount.", "quench_ps": 13.8, "partly_crystallised": false, "strongest_bragg_peak_of_the_cations": 0.312, "barriers_ev": {"electrons": 0.981, "holes": 0.581}, "r2scan_gap_at_one_k_point_ev": 2.054, "largest_force_left_ev_angstrom": 0.084, "structure_from_learned_potential": {"lattice_angstrom": [[9.567, 5.524, 0.0], [-9.567, 5.524, 0.0], [0.0, 0.0, 44.446]], "sites_fractional": [["Ga", 0.0009, 0.5017, 0.6327], ["Ga", 0.1658, 0.8341, 0.6305], ["Ga", 0.9966, 1.0, 0.6321], ["Ga", 0.1647, 0.3325, 0.6282], ["Ga", 0.3309, 0.6706, 0.6295], ["Ga", 0.3342, 0.1667, 0.6281], ["Ga", 0.4922, 0.4933, 0.6343], ["Ga", 0.6624, 0.8289, 0.631], ["Ga", 0.5033, 0.0025, 0.6322], ["Ga", 0.6682, 0.3338, 0.6331], ["Ga", 0.8337, 0.6687, 0.6314], ["Ga", 0.8339, 0.1659, 0.6323], ["N", 0.1635, 0.6672, 0.6164], ["N", 0.3349, 0.9986, 0.6168], ["N", 0.1649, 0.1646, 0.6159], ["N", 0.3316, 0.5021, 0.6165], ["N", 0.5001, 0.8361, 0.6167], ["N", 0.5033, 0.3354, 0.6173], ["N", 0.6618, 0.6611, 0.6182], ["N", 0.8279, 0.9984, 0.6169], ["N", 0.669, 0.1686, 0.6177], ["N", 0.8336, 0.5004, 0.6176], ["N", 0.9999, 0.8344, 0.6166], ["N", 0.9966, 0.333, 0.6169], ["Ga", 0.1656, 0.6663, 0.5726], ["Ga", 0.3339, 0.9993, 0.5726], ["Ga", 0.1659, 0.1657, 0.5723], ["Ga", 0.3339, 0.5005, 0.5727], ["Ga", 0.5005, 0.8342, 0.5727], ["Ga", 0.5019, 0.3351, 0.5731], ["Ga", 0.6659, 0.6656, 0.5736], ["Ga", 0.8327, 0.0, 0.5731], ["Ga", 0.6672, 0.1673, 0.5734], ["Ga", 0.8334, 0.4999, 0.5735], ["Ga", 1.0, 0.8335, 0.5728], ["Ga", 0.9986, 0.3331, 0.5728], ["N", 0.0, 0.5, 0.5584], ["N", 0.1667, 0.8333, 0.5584], ["N", 0.0, 0.0, 0.5584], ["N", 0.1667, 0.3333, 0.5584], ["N", 0.3333, 0.6667, 0.5584], ["N", 0.3333, 0.1667, 0.5584], ["N", 0.5, 0.5, 0.5584], ["N", 0.6667, 0.8333, 0.5584], ["N", 0.5, 0.0, 0.5584], ["N", 0.6667, 0.3333, 0.5584], ["N", 0.8333, 0.6667, 0.5584], ["N", 0.8333, 0.1667, 0.5584], ["Ga", 0.0, 0.5, 0.5144], ["Ga", 0.1667, 0.8333, 0.5144], ["Ga", 0.0, 0.0, 0.5144], ["Ga", 0.1667, 0.3333, 0.5144], ["Ga", 0.3333, 0.6667, 0.5144], ["Ga", 0.3333, 0.1667, 0.5144], ["Ga", 0.5, 0.5, 0.5144], ["Ga", 0.6667, 0.8333, 0.5144], ["Ga", 0.5, 0.0, 0.5144], ["Ga", 0.6667, 0.3333, 0.5144], ["Ga", 0.8333, 0.6667, 0.5144], ["Ga", 0.8333, 0.1667, 0.5144], ["N", 0.1667, 0.6667, 0.5], ["N", 0.3333, 1.0, 0.5], ["N", 0.1667, 0.1667, 0.5], ["N", 0.3333, 0.5, 0.5], ["N", 0.5, 0.8333, 0.5], ["N", 0.5, 0.3333, 0.5], ["N", 0.6667, 0.6667, 0.5], ["N", 0.8333, 1.0, 0.5], ["N", 0.6667, 0.1667, 0.5], ["N", 0.8333, 0.5, 0.5], ["N", 0.0, 0.8333, 0.5], ["N", 1.0, 0.3333, 0.5], ["Ga", 0.1667, 0.6667, 0.456], ["Ga", 0.3333, 1.0, 0.456], ["Ga", 0.1667, 0.1667, 0.456], ["Ga", 0.3333, 0.5, 0.456], ["Ga", 0.5, 0.8333, 0.456], ["Ga", 0.5, 0.3333, 0.456], ["Ga", 0.6667, 0.6667, 0.456], ["Ga", 0.8333, 1.0, 0.456], ["Ga", 0.6667, 0.1667, 0.456], ["Ga", 0.8333, 0.5, 0.456], ["Ga", 0.0, 0.8333, 0.456], ["Ga", 1.0, 0.3333, 0.456], ["N", 0.0, 0.5, 0.4416], ["N", 0.1667, 0.8333, 0.4416], ["N", 0.0, 0.0, 0.4416], ["N", 0.1667, 0.3333, 0.4416], ["N", 0.3333, 0.6667, 0.4416], ["N", 0.3333, 0.1667, 0.4416], ["N", 0.5, 0.5, 0.4416], ["N", 0.6667, 0.8333, 0.4416], ["N", 0.5, 0.0, 0.4416], ["N", 0.6667, 0.3333, 0.4416], ["N", 0.8333, 0.6667, 0.4416], ["N", 0.8333, 0.1667, 0.4416], ["Ga", 0.0, 0.5, 0.3975], ["Ga", 0.1667, 0.8333, 0.3975], ["Ga", 0.0, 0.0, 0.3975], ["Ga", 0.1667, 0.3333, 0.3975], ["Ga", 0.3333, 0.6667, 0.3975], ["Ga", 0.3333, 0.1667, 0.3975], ["Ga", 0.5, 0.5, 0.3975], ["Ga", 0.6667, 0.8333, 0.3975], ["Ga", 0.5, 0.0, 0.3975], ["Ga", 0.6667, 0.3333, 0.3975], ["Ga", 0.8333, 0.6667, 0.3975], ["Ga", 0.8333, 0.1667, 0.3975], ["N", 0.1667, 0.6667, 0.3831], ["N", 0.3333, 1.0, 0.3831], ["N", 0.1667, 0.1667, 0.3831], ["N", 0.3333, 0.5, 0.3831], ["N", 0.5, 0.8333, 0.3831], ["N", 0.5, 0.3333, 0.3831], ["N", 0.6667, 0.6667, 0.3831], ["N", 0.8333, 1.0, 0.3831], ["N", 0.6667, 0.1667, 0.3831], ["N", 0.8333, 0.5, 0.3831], ["N", 0.0, 0.8333, 0.3831], ["N", 1.0, 0.3333, 0.3831], ["H", 0.3333, 1.0, 0.3602], ["H", 0.1667, 0.1667, 0.3602], ["H", 0.3333, 0.5, 0.3602], ["H", 0.5, 0.8333, 0.3602], ["H", 0.6667, 0.6667, 0.3602], ["H", 0.6667, 0.1667, 0.3602], ["H", 0.8333, 0.5, 0.3602], ["H", 0.0, 0.8333, 0.3602], ["H", 1.0, 0.3333, 0.3602], ["Ga", 0.9982, 0.4944, 0.9991], ["Ga", 0.1689, 0.8325, 0.0001], ["Ga", 0.002, 0.0, 0.0012], ["Ga", 0.1652, 0.33, 0.9988], ["Ga", 0.3325, 0.6635, 1.0], ["Ga", 0.3322, 0.1613, 0.0009], ["Ga", 0.4984, 0.4968, 0.0001], ["Ga", 0.668, 0.8306, 0.002], ["Ga", 0.5003, 0.9968, 0.9984], ["Ga", 0.6685, 0.3311, 0.0006], ["Ga", 0.8348, 0.6608, 0.0031], ["Ga", 0.8327, 0.1627, 1.0], ["N", 0.165, 0.663, 0.014], ["N", 0.335, 0.9978, 0.0147], ["N", 0.169, 0.1666, 0.0147], ["N", 0.3319, 0.4967, 0.0143], ["N", 0.4997, 0.8294, 0.0141], ["N", 0.4992, 0.3298, 0.014], ["N", 0.6661, 0.6619, 0.0146], ["N", 0.8338, 0.998, 0.0153], ["N", 0.6662, 0.1636, 0.0141], ["N", 0.8344, 0.4954, 0.0155], ["N", 0.0014, 0.8311, 0.0149], ["N", 0.9998, 0.3297, 0.0144], ["Ga", 0.1664, 0.6659, 0.0581], ["Ga", 0.3339, 0.9997, 0.0584], ["Ga", 0.1673, 0.1674, 0.0585], ["Ga", 0.3329, 0.4995, 0.0582], ["Ga", 0.4997, 0.8331, 0.0583], ["Ga", 0.4998, 0.3329, 0.0583], ["Ga", 0.6661, 0.6658, 0.0588], ["Ga", 0.8337, 0.0005, 0.0588], ["Ga", 0.6666, 0.1662, 0.0581], ["Ga", 0.834, 0.4989, 0.059], ["Ga", 0.001, 0.8334, 0.0588], ["Ga", 0.0003, 0.333, 0.0581], ["N", 0.0, 0.5, 0.0728], ["N", 0.1667, 0.8333, 0.0728], ["N", 0.0, 0.0, 0.0728], ["N", 0.1667, 0.3333, 0.0728], ["N", 0.3333, 0.6667, 0.0728], ["N", 0.3333, 0.1667, 0.0728], ["N", 0.5, 0.5, 0.0728], ["N", 0.6667, 0.8333, 0.0728], ["N", 0.5, 0.0, 0.0728], ["N", 0.6667, 0.3333, 0.0728], ["N", 0.8333, 0.6667, 0.0728], ["N", 0.8333, 0.1667, 0.0728], ["Ga", 0.0, 0.5, 0.1169], ["Ga", 0.1667, 0.8333, 0.1169], ["Ga", 0.0, 0.0, 0.1169], ["Ga", 0.1667, 0.3333, 0.1169], ["Ga", 0.3333, 0.6667, 0.1169], ["Ga", 0.3333, 0.1667, 0.1169], ["Ga", 0.5, 0.5, 0.1169], ["Ga", 0.6667, 0.8333, 0.1169], ["Ga", 0.5, 0.0, 0.1169], ["Ga", 0.6667, 0.3333, 0.1169], ["Ga", 0.8333, 0.6667, 0.1169], ["Ga", 0.8333, 0.1667, 0.1169], ["N", 0.1667, 0.6667, 0.1313], ["N", 0.3333, 1.0, 0.1313], ["N", 0.1667, 0.1667, 0.1313], ["N", 0.3333, 0.5, 0.1313], ["N", 0.5, 0.8333, 0.1313], ["N", 0.5, 0.3333, 0.1313], ["N", 0.6667, 0.6667, 0.1313], ["N", 0.8333, 1.0, 0.1313], ["N", 0.6667, 0.1667, 0.1313], ["N", 0.8333, 0.5, 0.1313], ["N", 0.0, 0.8333, 0.1313], ["N", 1.0, 0.3333, 0.1313], ["Ga", 0.1667, 0.6667, 0.1753], ["Ga", 0.3333, 1.0, 0.1753], ["Ga", 0.1667, 0.1667, 0.1753], ["Ga", 0.3333, 0.5, 0.1753], ["Ga", 0.5, 0.8333, 0.1753], ["Ga", 0.5, 0.3333, 0.1753], ["Ga", 0.6667, 0.6667, 0.1753], ["Ga", 0.8333, 1.0, 0.1753], ["Ga", 0.6667, 0.1667, 0.1753], ["Ga", 0.8333, 0.5, 0.1753], ["Ga", 0.0, 0.8333, 0.1753], ["Ga", 1.0, 0.3333, 0.1753], ["N", 0.0, 0.5, 0.1897], ["N", 0.1667, 0.8333, 0.1897], ["N", 0.0, 0.0, 0.1897], ["N", 0.1667, 0.3333, 0.1897], ["N", 0.3333, 0.6667, 0.1897], ["N", 0.3333, 0.1667, 0.1897], ["N", 0.5, 0.5, 0.1897], ["N", 0.6667, 0.8333, 0.1897], ["N", 0.5, 0.0, 0.1897], ["N", 0.6667, 0.3333, 0.1897], ["N", 0.8333, 0.6667, 0.1897], ["N", 0.8333, 0.1667, 0.1897], ["Ga", 0.0, 0.5, 0.2337], ["Ga", 0.1667, 0.8333, 0.2337], ["Ga", 0.0, 0.0, 0.2337], ["Ga", 0.1667, 0.3333, 0.2337], ["Ga", 0.3333, 0.6667, 0.2337], ["Ga", 0.3333, 0.1667, 0.2337], ["Ga", 0.5, 0.5, 0.2337], ["Ga", 0.6667, 0.8333, 0.2337], ["Ga", 0.5, 0.0, 0.2337], ["Ga", 0.6667, 0.3333, 0.2337], ["Ga", 0.8333, 0.6667, 0.2337], ["Ga", 0.8333, 0.1667, 0.2337], ["N", 0.1667, 0.6667, 0.2481], ["N", 0.3333, 1.0, 0.2481], ["N", 0.1667, 0.1667, 0.2481], ["N", 0.3333, 0.5, 0.2481], ["N", 0.5, 0.8333, 0.2481], ["N", 0.5, 0.3333, 0.2481], ["N", 0.6667, 0.6667, 0.2481], ["N", 0.8333, 1.0, 0.2481], ["N", 0.6667, 0.1667, 0.2481], ["N", 0.8333, 0.5, 0.2481], ["N", 0.0, 0.8333, 0.2481], ["N", 1.0, 0.3333, 0.2481], ["H", 0.3333, 1.0, 0.2711], ["H", 0.1667, 0.1667, 0.2711], ["H", 0.3333, 0.5, 0.2711], ["H", 0.5, 0.8333, 0.2711], ["H", 0.6667, 0.6667, 0.2711], ["H", 0.6667, 0.1667, 0.2711], ["H", 0.8333, 0.5, 0.2711], ["H", 0.0, 0.8333, 0.2711], ["H", 1.0, 0.3333, 0.2711], ["O", 0.9691, 0.7998, 0.8452], ["Sc", 0.0119, 0.8555, 0.6973], ["Sc", 0.9946, 0.2314, 0.8107], ["Sc", 0.2536, 0.142, 0.8143], ["Sc", 0.544, 0.3642, 0.7574], ["O", 0.5165, 0.0328, 0.674], ["O", 0.3405, 0.5688, 0.7867], ["O", 0.1924, 0.8368, 0.9586], ["O", 0.5707, 0.6995, 0.731], ["O", 0.4311, 0.1897, 0.7898], ["O", 0.1435, 0.3065, 0.67], ["Hf", 0.3613, 0.9955, 0.7634], ["O", 0.5018, 0.1719, 0.907], ["O", 0.8585, 0.3735, 0.9024], ["Sc", 0.6717, 0.2086, 0.8797], ["Hf", 0.8517, 0.829, 0.9418], ["Hf", 0.643, 0.7555, 0.8755], ["N", 0.8869, 0.8859, 0.7313], ["O", 0.0763, 0.4088, 0.7809], ["Sc", 0.0078, 0.4561, 0.868], ["O", 0.7418, 0.0948, 0.9005], ["O", 0.4031, 0.7182, 0.8367], ["O", 0.9132, 0.0499, 0.784], ["O", 0.9922, 0.6701, 0.9073], ["N", 0.5958, 0.5344, 0.7851], ["Hf", 0.4526, 0.6358, 0.6952], ["O", 0.0917, 0.2367, 0.7282], ["O", 0.3145, 0.6394, 0.9578], ["O", 0.3302, 0.3159, 0.9102], ["O", 0.6768, 0.8144, 0.7856], ["N", 0.1641, 0.4955, 0.904], ["Sc", 0.3301, 0.6776, 0.8799], ["O", 0.4223, 0.5453, 0.8832], ["Hf", 0.2425, 0.4138, 0.7565], ["O", 0.6519, 0.4732, 0.9063], ["N", 0.2244, 0.5237, 0.7193], ["O", 0.7115, 0.5221, 0.7314], ["O", 0.6402, 0.6073, 0.8442], ["Sc", 0.1555, 0.661, 0.9363], ["O", 0.0102, 0.6708, 0.7215], ["Hf", 0.3245, 0.4882, 0.9334], ["O", 0.4784, 0.4824, 0.9582], ["Sc", 0.3466, 0.0177, 0.6952], ["Hf", 0.0751, 0.7913, 0.8071], ["Hf", 0.1848, 0.5851, 0.8102], ["N", 0.1568, 0.9719, 0.781], ["N", 0.7272, 0.9053, 0.8457], ["O", 0.8308, 0.1565, 0.9581], ["Sc", 0.5277, 0.6534, 0.8077], ["O", 0.1478, 0.6638, 0.8539], ["N", 0.0073, 0.9977, 0.9589], ["Sc", 0.2236, 0.3391, 0.8714], ["Sc", 0.5042, 0.3275, 0.935], ["O", 0.3378, 0.702, 0.6713], ["O", 0.8054, 0.2102, 0.7913], ["Hf", 0.1819, 0.6793, 0.7021], ["N", 0.9625, 0.9786, 0.6729], ["N", 0.4413, 0.4679, 0.6759], ["O", 0.6698, 0.3745, 0.8447], ["O", 0.8705, 0.7393, 0.7914], ["Hf", 0.0641, 0.0557, 0.7532], ["Sc", 0.4137, 0.906, 0.8272], ["Hf", 0.8281, 0.5049, 0.9309], ["Sc", 0.6186, 0.1967, 0.8088], ["N", 0.1574, 0.3224, 0.9554], ["N", 0.0172, 0.5075, 0.6756], ["O", 0.3472, 0.2945, 0.8472], ["O", 0.8542, 0.6709, 0.6732], ["O", 0.307, 0.8624, 0.7273], ["N", 0.5198, 0.9984, 0.7878], ["Sc", 0.8738, 0.0779, 0.8712], ["Sc", 0.7058, 0.0076, 0.772], ["O", 0.6958, 0.3391, 0.6753], ["O", 0.1913, 0.0524, 0.7186], ["O", 0.8845, 0.2517, 0.8519], ["O", 0.7075, 0.3765, 0.7829], ["O", 0.3745, 0.3591, 0.7361], ["O", 0.5245, 0.804, 0.9016], ["Hf", 0.1166, 0.8299, 0.8768], ["O", 0.8379, 0.6585, 0.9603], ["O", 0.8618, 0.3517, 0.7249], ["O", 0.2418, 0.94, 0.8391], ["O", 0.8399, 0.1646, 0.6769], ["Hf", 0.3546, 0.9943, 0.9311], ["N", 0.9718, 0.564, 0.8051], ["Sc", 0.5329, 0.4211, 0.8675], ["O", 0.1702, 0.9938, 0.9048], ["Hf", 0.7541, 0.5384, 0.8124], ["O", 0.6915, 0.836, 0.9597], ["O", 0.34, 0.1691, 0.67], ["O", 0.553, 0.0836, 0.8472], ["Hf", 0.283, 0.2798, 0.695], ["O", 0.6731, 0.3608, 0.9592], ["Hf", 0.9772, 0.3122, 0.9329], ["Sc", 0.868, 0.9026, 0.8174], ["O", 0.0451, 0.1954, 0.9011], ["O", 0.8189, 0.8569, 0.8997], ["O", 0.1782, 0.8433, 0.6735], ["Hf", 0.1544, 0.1417, 0.9314], ["O", 0.2816, 0.8211, 0.9023], ["N", 0.4994, 0.9896, 0.9564], ["O", 0.329, 0.1501, 0.9569], ["O", 0.1488, 0.4248, 0.8404], ["Hf", 0.0221, 0.3467, 0.6982], ["Sc", 0.6424, 0.9655, 0.9343], ["Hf", 0.8392, 0.515, 0.6987], ["O", 0.2521, 0.784, 0.7939], ["Hf", 0.7254, 0.699, 0.7529], ["O", 0.6354, 0.8078, 0.6737], ["Hf", 0.8009, 0.9573, 0.6972], ["Sc", 0.6668, 0.1683, 0.7026], ["N", 0.984, 0.4839, 0.9561], ["Sc", 0.8938, 0.4022, 0.7708], ["O", 0.1814, 0.2383, 0.7857], ["O", 0.0302, 0.1026, 0.839], ["O", 0.7161, 0.0413, 0.7279], ["O", 0.4924, 0.1461, 0.7304]]}, "structure_after_r2scan": {"lattice_angstrom": [[9.567, 5.524, 0.0], [-9.567, 5.524, 0.0], [0.0, 0.0, 44.446]], "sites_fractional": [["Ga", 0.0046, 0.5036, 0.6332], ["Ga", 0.169, 0.837, 0.6309], ["Ga", 0.995, 0.0003, 0.6334], ["Ga", 0.1672, 0.3342, 0.6283], ["Ga", 0.334, 0.673, 0.6293], ["Ga", 0.3363, 0.1695, 0.6284], ["Ga", 0.4955, 0.4974, 0.634], ["Ga", 0.6641, 0.8326, 0.63], ["Ga", 0.5053, 0.0048, 0.6321], ["Ga", 0.6711, 0.3366, 0.6332], ["Ga", 0.8367, 0.671, 0.6316], ["Ga", 0.8353, 0.1683, 0.6321], ["N", 0.1661, 0.6699, 0.6165], ["N", 0.3372, 0.0016, 0.6168], ["N", 0.1654, 0.165, 0.6164], ["N", 0.3334, 0.5041, 0.6163], ["N", 0.5012, 0.8388, 0.616], ["N", 0.5057, 0.3378, 0.6173], ["N", 0.6654, 0.6644, 0.618], ["N", 0.8302, 0.0016, 0.6167], ["N", 0.6707, 0.1712, 0.6176], ["N", 0.8368, 0.5028, 0.6178], ["N", 0.0026, 0.8372, 0.617], ["N", 0.9993, 0.335, 0.6169], ["Ga", 0.1658, 0.6667, 0.5728], ["Ga", 0.334, 0.9996, 0.5728], ["Ga", 0.1655, 0.1653, 0.5727], ["Ga", 0.334, 0.5008, 0.5727], ["Ga", 0.5005, 0.8348, 0.5725], ["Ga", 0.502, 0.3351, 0.5732], ["Ga", 0.6663, 0.6656, 0.5736], ["Ga", 0.8332, 0.0006, 0.573], ["Ga", 0.6674, 0.1675, 0.5735], ["Ga", 0.8339, 0.5002, 0.5737], ["Ga", 0.0003, 0.8341, 0.5733], ["Ga", 0.999, 0.3336, 0.573], ["N", 0.0, 0.5, 0.5584], ["N", 0.1667, 0.8333, 0.5584], ["N", 0.0, 0.0, 0.5584], ["N", 0.1667, 0.3333, 0.5584], ["N", 0.3333, 0.6667, 0.5584], ["N", 0.3333, 0.1667, 0.5584], ["N", 0.5, 0.5, 0.5584], ["N", 0.6667, 0.8333, 0.5584], ["N", 0.5, 0.0, 0.5584], ["N", 0.6667, 0.3333, 0.5584], ["N", 0.8333, 0.6667, 0.5584], ["N", 0.8333, 0.1667, 0.5584], ["Ga", 0.0, 0.5, 0.5144], ["Ga", 0.1667, 0.8333, 0.5144], ["Ga", 0.0, 0.0, 0.5144], ["Ga", 0.1667, 0.3333, 0.5144], ["Ga", 0.3333, 0.6667, 0.5144], ["Ga", 0.3333, 0.1667, 0.5144], ["Ga", 0.5, 0.5, 0.5144], ["Ga", 0.6667, 0.8333, 0.5144], ["Ga", 0.5, 0.0, 0.5144], ["Ga", 0.6667, 0.3333, 0.5144], ["Ga", 0.8333, 0.6667, 0.5144], ["Ga", 0.8333, 0.1667, 0.5144], ["N", 0.1667, 0.6667, 0.5], ["N", 0.3333, 1.0, 0.5], ["N", 0.1667, 0.1667, 0.5], ["N", 0.3333, 0.5, 0.5], ["N", 0.5, 0.8333, 0.5], ["N", 0.5, 0.3333, 0.5], ["N", 0.6667, 0.6667, 0.5], ["N", 0.8333, 1.0, 0.5], ["N", 0.6667, 0.1667, 0.5], ["N", 0.8333, 0.5, 0.5], ["N", 0.0, 0.8333, 0.5], ["N", 1.0, 0.3333, 0.5], ["Ga", 0.1667, 0.6667, 0.456], ["Ga", 0.3333, 1.0, 0.456], ["Ga", 0.1667, 0.1667, 0.456], ["Ga", 0.3333, 0.5, 0.456], ["Ga", 0.5, 0.8333, 0.456], ["Ga", 0.5, 0.3333, 0.456], ["Ga", 0.6667, 0.6667, 0.456], ["Ga", 0.8333, 1.0, 0.456], ["Ga", 0.6667, 0.1667, 0.456], ["Ga", 0.8333, 0.5, 0.456], ["Ga", 0.0, 0.8333, 0.456], ["Ga", 1.0, 0.3333, 0.456], ["N", 0.0, 0.5, 0.4416], ["N", 0.1667, 0.8333, 0.4416], ["N", 0.0, 0.0, 0.4416], ["N", 0.1667, 0.3333, 0.4416], ["N", 0.3333, 0.6667, 0.4416], ["N", 0.3333, 0.1667, 0.4416], ["N", 0.5, 0.5, 0.4416], ["N", 0.6667, 0.8333, 0.4416], ["N", 0.5, 0.0, 0.4416], ["N", 0.6667, 0.3333, 0.4416], ["N", 0.8333, 0.6667, 0.4416], ["N", 0.8333, 0.1667, 0.4416], ["Ga", 0.0, 0.5, 0.3975], ["Ga", 0.1667, 0.8333, 0.3975], ["Ga", 0.0, 0.0, 0.3975], ["Ga", 0.1667, 0.3333, 0.3975], ["Ga", 0.3333, 0.6667, 0.3975], ["Ga", 0.3333, 0.1667, 0.3975], ["Ga", 0.5, 0.5, 0.3975], ["Ga", 0.6667, 0.8333, 0.3975], ["Ga", 0.5, 0.0, 0.3975], ["Ga", 0.6667, 0.3333, 0.3975], ["Ga", 0.8333, 0.6667, 0.3975], ["Ga", 0.8333, 0.1667, 0.3975], ["N", 0.1667, 0.6667, 0.3831], ["N", 0.3333, 1.0, 0.3831], ["N", 0.1667, 0.1667, 0.3831], ["N", 0.3333, 0.5, 0.3831], ["N", 0.5, 0.8333, 0.3831], ["N", 0.5, 0.3333, 0.3831], ["N", 0.6667, 0.6667, 0.3831], ["N", 0.8333, 1.0, 0.3831], ["N", 0.6667, 0.1667, 0.3831], ["N", 0.8333, 0.5, 0.3831], ["N", 0.0, 0.8333, 0.3831], ["N", 1.0, 0.3333, 0.3831], ["H", 0.3333, 1.0, 0.3602], ["H", 0.1667, 0.1667, 0.3602], ["H", 0.3333, 0.5, 0.3602], ["H", 0.5, 0.8333, 0.3602], ["H", 0.6667, 0.6667, 0.3602], ["H", 0.6667, 0.1667, 0.3602], ["H", 0.8333, 0.5, 0.3602], ["H", 0.0, 0.8333, 0.3602], ["H", 1.0, 0.3333, 0.3602], ["Ga", 0.9967, 0.4947, 0.9983], ["Ga", 0.1677, 0.8326, 0.0003], ["Ga", 0.0001, 0.9997, 0.0005], ["Ga", 0.1634, 0.3309, 0.9978], ["Ga", 0.3321, 0.6639, 0.9994], ["Ga", 0.3312, 0.1623, 0.0009], ["Ga", 0.4968, 0.497, 0.9996], ["Ga", 0.6667, 0.8321, 0.0014], ["Ga", 0.5004, 0.9979, 0.9984], ["Ga", 0.6679, 0.3323, 0.0001], ["Ga", 0.8332, 0.6625, 0.0023], ["Ga", 0.8323, 0.164, 0.0005], ["N", 0.1648, 0.6631, 0.0137], ["N", 0.3342, 0.9987, 0.0147], ["N", 0.1673, 0.1669, 0.0143], ["N", 0.3308, 0.497, 0.014], ["N", 0.4987, 0.8298, 0.014], ["N", 0.4988, 0.3308, 0.0138], ["N", 0.6646, 0.663, 0.0142], ["N", 0.8328, 0.9983, 0.0152], ["N", 0.666, 0.1656, 0.0142], ["N", 0.8335, 0.4974, 0.015], ["N", 0.0003, 0.8315, 0.0147], ["N", 0.9993, 0.3312, 0.0142], ["Ga", 0.1661, 0.6657, 0.0578], ["Ga", 0.3338, 0.9999, 0.0584], ["Ga", 0.1669, 0.1675, 0.0582], ["Ga", 0.3324, 0.4993, 0.0579], ["Ga", 0.4993, 0.8329, 0.0581], ["Ga", 0.5, 0.3331, 0.0581], ["Ga", 0.6659, 0.666, 0.0585], ["Ga", 0.8336, 0.0003, 0.0587], ["Ga", 0.6665, 0.1664, 0.0581], ["Ga", 0.8339, 0.4992, 0.0586], ["Ga", 0.0007, 0.8336, 0.0585], ["Ga", 0.0004, 0.3334, 0.0579], ["N", 0.0, 0.5, 0.0728], ["N", 0.1667, 0.8333, 0.0728], ["N", 0.0, 0.0, 0.0728], ["N", 0.1667, 0.3333, 0.0728], ["N", 0.3333, 0.6667, 0.0728], ["N", 0.3333, 0.1667, 0.0728], ["N", 0.5, 0.5, 0.0728], ["N", 0.6667, 0.8333, 0.0728], ["N", 0.5, 0.0, 0.0728], ["N", 0.6667, 0.3333, 0.0728], ["N", 0.8333, 0.6667, 0.0728], ["N", 0.8333, 0.1667, 0.0728], ["Ga", 0.0, 0.5, 0.1169], ["Ga", 0.1667, 0.8333, 0.1169], ["Ga", 0.0, 0.0, 0.1169], ["Ga", 0.1667, 0.3333, 0.1169], ["Ga", 0.3333, 0.6667, 0.1169], ["Ga", 0.3333, 0.1667, 0.1169], ["Ga", 0.5, 0.5, 0.1169], ["Ga", 0.6667, 0.8333, 0.1169], ["Ga", 0.5, 0.0, 0.1169], ["Ga", 0.6667, 0.3333, 0.1169], ["Ga", 0.8333, 0.6667, 0.1169], ["Ga", 0.8333, 0.1667, 0.1169], ["N", 0.1667, 0.6667, 0.1313], ["N", 0.3333, 1.0, 0.1313], ["N", 0.1667, 0.1667, 0.1313], ["N", 0.3333, 0.5, 0.1313], ["N", 0.5, 0.8333, 0.1313], ["N", 0.5, 0.3333, 0.1313], ["N", 0.6667, 0.6667, 0.1313], ["N", 0.8333, 1.0, 0.1313], ["N", 0.6667, 0.1667, 0.1313], ["N", 0.8333, 0.5, 0.1313], ["N", 0.0, 0.8333, 0.1313], ["N", 1.0, 0.3333, 0.1313], ["Ga", 0.1667, 0.6667, 0.1753], ["Ga", 0.3333, 1.0, 0.1753], ["Ga", 0.1667, 0.1667, 0.1753], ["Ga", 0.3333, 0.5, 0.1753], ["Ga", 0.5, 0.8333, 0.1753], ["Ga", 0.5, 0.3333, 0.1753], ["Ga", 0.6667, 0.6667, 0.1753], ["Ga", 0.8333, 1.0, 0.1753], ["Ga", 0.6667, 0.1667, 0.1753], ["Ga", 0.8333, 0.5, 0.1753], ["Ga", 0.0, 0.8333, 0.1753], ["Ga", 1.0, 0.3333, 0.1753], ["N", 0.0, 0.5, 0.1897], ["N", 0.1667, 0.8333, 0.1897], ["N", 0.0, 0.0, 0.1897], ["N", 0.1667, 0.3333, 0.1897], ["N", 0.3333, 0.6667, 0.1897], ["N", 0.3333, 0.1667, 0.1897], ["N", 0.5, 0.5, 0.1897], ["N", 0.6667, 0.8333, 0.1897], ["N", 0.5, 0.0, 0.1897], ["N", 0.6667, 0.3333, 0.1897], ["N", 0.8333, 0.6667, 0.1897], ["N", 0.8333, 0.1667, 0.1897], ["Ga", 0.0, 0.5, 0.2337], ["Ga", 0.1667, 0.8333, 0.2337], ["Ga", 0.0, 0.0, 0.2337], ["Ga", 0.1667, 0.3333, 0.2337], ["Ga", 0.3333, 0.6667, 0.2337], ["Ga", 0.3333, 0.1667, 0.2337], ["Ga", 0.5, 0.5, 0.2337], ["Ga", 0.6667, 0.8333, 0.2337], ["Ga", 0.5, 0.0, 0.2337], ["Ga", 0.6667, 0.3333, 0.2337], ["Ga", 0.8333, 0.6667, 0.2337], ["Ga", 0.8333, 0.1667, 0.2337], ["N", 0.1667, 0.6667, 0.2481], ["N", 0.3333, 1.0, 0.2481], ["N", 0.1667, 0.1667, 0.2481], ["N", 0.3333, 0.5, 0.2481], ["N", 0.5, 0.8333, 0.2481], ["N", 0.5, 0.3333, 0.2481], ["N", 0.6667, 0.6667, 0.2481], ["N", 0.8333, 1.0, 0.2481], ["N", 0.6667, 0.1667, 0.2481], ["N", 0.8333, 0.5, 0.2481], ["N", 0.0, 0.8333, 0.2481], ["N", 1.0, 0.3333, 0.2481], ["H", 0.3333, 1.0, 0.2711], ["H", 0.1667, 0.1667, 0.2711], ["H", 0.3333, 0.5, 0.2711], ["H", 0.5, 0.8333, 0.2711], ["H", 0.6667, 0.6667, 0.2711], ["H", 0.6667, 0.1667, 0.2711], ["H", 0.8333, 0.5, 0.2711], ["H", 0.0, 0.8333, 0.2711], ["H", 1.0, 0.3333, 0.2711], ["O", 0.9791, 0.8148, 0.845], ["Sc", 0.0206, 0.8624, 0.6974], ["Sc", 0.0068, 0.2457, 0.8102], ["Sc", 0.2697, 0.1546, 0.8143], ["Sc", 0.5537, 0.3711, 0.7577], ["O", 0.5206, 0.0393, 0.6737], ["O", 0.3512, 0.5837, 0.786], ["O", 0.191, 0.8364, 0.959], ["O", 0.6192, 0.735, 0.725], ["O", 0.4447, 0.1975, 0.7897], ["O", 0.1474, 0.3078, 0.6699], ["Hf", 0.3724, 0.0006, 0.7644], ["O", 0.4958, 0.1681, 0.9078], ["O", 0.8658, 0.3903, 0.9006], ["Sc", 0.6668, 0.231, 0.8813], ["Hf", 0.8459, 0.8319, 0.9401], ["Hf", 0.6387, 0.7804, 0.8726], ["N", 0.9054, 0.8911, 0.733], ["O", 0.0863, 0.4201, 0.7799], ["Sc", 0.0166, 0.4696, 0.8672], ["O", 0.7609, 0.1289, 0.902], ["O", 0.4332, 0.7353, 0.8392], ["O", 0.9273, 0.0601, 0.7851], ["O", 0.9899, 0.6801, 0.9068], ["N", 0.6036, 0.5423, 0.785], ["Hf", 0.4575, 0.6414, 0.6955], ["O", 0.1034, 0.2513, 0.7283], ["O", 0.3144, 0.6398, 0.9572], ["O", 0.3281, 0.3194, 0.9083], ["O", 0.6889, 0.8217, 0.7841], ["N", 0.1671, 0.5023, 0.9031], ["Sc", 0.3357, 0.6867, 0.8807], ["O", 0.4505, 0.5759, 0.888], ["Hf", 0.2548, 0.4256, 0.7565], ["O", 0.6505, 0.4618, 0.9055], ["N", 0.2529, 0.5433, 0.7197], ["O", 0.7221, 0.5267, 0.7321], ["O", 0.6469, 0.6271, 0.8437], ["Sc", 0.1556, 0.6606, 0.9363], ["O", 0.0189, 0.6724, 0.7219], ["Hf", 0.3228, 0.4879, 0.9319], ["O", 0.474, 0.4797, 0.9579], ["Sc", 0.3531, 0.0256, 0.6958], ["Hf", 0.0877, 0.8025, 0.8078], ["Hf", 0.1923, 0.5933, 0.8097], ["N", 0.169, 0.9817, 0.7812], ["N", 0.7435, 0.9318, 0.8428], ["O", 0.8302, 0.1592, 0.9588], ["Sc", 0.5369, 0.664, 0.8066], ["O", 0.1638, 0.6786, 0.8533], ["N", 0.0021, 0.9958, 0.9582], ["Sc", 0.2017, 0.3128, 0.8682], ["Sc", 0.5021, 0.3274, 0.9349], ["O", 0.3437, 0.7065, 0.6706], ["O", 0.8169, 0.2214, 0.7907], ["Hf", 0.1922, 0.6836, 0.7023], ["N", 0.9506, 0.9718, 0.6741], ["N", 0.4461, 0.4754, 0.6755], ["O", 0.6729, 0.3869, 0.8455], ["O", 0.8816, 0.7448, 0.7915], ["Hf", 0.0783, 0.067, 0.7535], ["Sc", 0.4275, 0.9175, 0.8292], ["Hf", 0.8297, 0.5116, 0.9308], ["Sc", 0.6323, 0.2074, 0.8095], ["N", 0.1525, 0.3216, 0.9545], ["N", 0.0255, 0.5086, 0.6762], ["O", 0.3581, 0.3123, 0.8462], ["O", 0.8629, 0.6734, 0.6732], ["O", 0.3131, 0.8697, 0.7276], ["N", 0.5326, 0.0065, 0.7889], ["Sc", 0.8754, 0.0938, 0.8708], ["Sc", 0.7189, 0.018, 0.7729], ["O", 0.7014, 0.3447, 0.6752], ["O", 0.2011, 0.0656, 0.7183], ["O", 0.9036, 0.2699, 0.8502], ["O", 0.7187, 0.3881, 0.7841], ["O", 0.388, 0.3715, 0.7361], ["O", 0.5316, 0.8428, 0.8984], ["Hf", 0.1233, 0.8394, 0.8773], ["O", 0.8317, 0.6622, 0.9596], ["O", 0.8652, 0.3537, 0.7248], ["O", 0.2532, 0.9525, 0.8397], ["O", 0.8438, 0.1751, 0.6757], ["Hf", 0.3524, 0.9944, 0.9322], ["N", 0.9834, 0.5728, 0.8058], ["Sc", 0.5322, 0.4458, 0.8686], ["O", 0.1716, 0.001, 0.9047], ["Hf", 0.76, 0.5459, 0.8135], ["O", 0.6895, 0.8416, 0.9591], ["O", 0.3429, 0.1751, 0.6699], ["O", 0.5675, 0.0985, 0.8481], ["Hf", 0.2907, 0.2888, 0.6954], ["O", 0.6722, 0.3621, 0.9588], ["Hf", 0.9668, 0.3069, 0.9312], ["Sc", 0.8761, 0.9083, 0.8169], ["O", 0.0409, 0.1941, 0.9017], ["O", 0.8072, 0.8733, 0.8994], ["O", 0.1858, 0.8502, 0.6736], ["Hf", 0.1528, 0.145, 0.932], ["O", 0.2793, 0.8238, 0.903], ["N", 0.5014, 0.9937, 0.9566], ["O", 0.3263, 0.1518, 0.9571], ["O", 0.1642, 0.4387, 0.8396], ["Hf", 0.0155, 0.3361, 0.6973], ["Sc", 0.6503, 0.9814, 0.9337], ["Hf", 0.8485, 0.519, 0.6988], ["O", 0.2666, 0.7966, 0.7951], ["Hf", 0.7441, 0.7064, 0.7533], ["O", 0.6298, 0.8122, 0.6713], ["Hf", 0.7855, 0.9324, 0.7007], ["Sc", 0.672, 0.1731, 0.7025], ["N", 0.981, 0.4844, 0.9553], ["Sc", 0.9026, 0.4139, 0.7705], ["O", 0.1946, 0.2482, 0.7855], ["O", 0.0596, 0.1367, 0.8416], ["O", 0.7277, 0.0471, 0.7279], ["O", 0.5019, 0.1505, 0.7304]]}, "definitions": "The barrier for holes is the channel's valence edge less the insulator's, and that for electrons is the insulator's conduction edge less the channel's. By our own rule, the glass's valence edge passes over one filled level for every 20 anions, which in oxides usually puts it 0.2 to 0.7 eV under the highest, and with nitrogen can put it further. Its conduction edge passes over up to as many empty levels that are spread over fewer than ten atoms.", "run_times": ["r²SCAN and HSE06 on the channel's crystal (4 atoms): 11 s on 16 vCPUs (Intel Xeon).", "melt, quench and vibrations of the glass with PET-MAD, 6 runs (104 atoms): 1,824 to 4,767 s each on 4 vCPUs (AMD EPYC).", "r²SCAN relaxation of the glass in the DFT code, 6 runs (104 atoms): 201 to 849 s each on 16 vCPUs (AMD EPYC, Intel Xeon).", "levels of the glass in the DFT code, once with HSE06 and twice with dielectric-dependent PBE0, 6 runs (104 atoms): 426 to 971 s each on 16 vCPUs (AMD EPYC, Intel Xeon).", "melt and quench of the insulator on the channel with PET-MAD, 10 runs (285 atoms): 771 to 1,840 s each on 16 vCPUs (AMD EPYC, Intel Xeon).", "r²SCAN relaxation of the stack in the DFT code, 10 runs (375 atoms): 482 to 1,210 s each on 16 vCPUs (AMD EPYC, Intel Xeon)."]}